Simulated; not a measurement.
{"formula": "Sr2Pt2Bi", "space_group": "C2/c", "property": "electric field gradients and quadrupole couplings", "method": {"name": "r²SCAN+rVV10", "program": "dft", "known_error": "These runs use's own PAW data, which differ from the ground state's."}, "notes": ["Spin–orbit coupling is left out, which can move the gradients at and beside Pt and Bi. In our tests it moved some heavy elements' by next to nothing, and Bi's in Bi₂Se₃ by over half.", "We haven't compared a gradient at Pt with measurement, so the known error doesn't cover it."], "caution": "Some of these results are doubtful; see the notes after them.", "values": {"sites": {"Sr": {"Vzz_1e21_V_per_m2": 5.38, "asymmetry": 0.77, "isotope": "87Sr", "quadrupole_coupling_size_MHz": 39.7, "highest_NQR_line_MHz": 6.29}, "Pt": {"Vzz_1e21_V_per_m2": 30.7, "asymmetry": 0.57}, "Bi": {"Vzz_1e21_V_per_m2": 32.8, "asymmetry": 0.41, "Vzz_axis": "towards a neighbouring Pt", "isotope": "209Bi", "quadrupole_coupling_size_MHz": 335, "highest_NQR_line_MHz": 55.0}}}, "structure": {"cell": {"a": 10.337, "b": 5.891, "c": 8.586, "beta": 104.16}, "sites": [["Sr", "8f", 0.1488, 0.1503, 0.1502], ["Pt", "8f", 0.1391, 0.368, 0.4883], ["Bi", "4e", 0, 0.6628, 0.25]], "relaxed_in": "r²SCAN+rVV10", "starting_structure": "a calculated one from the Alexandria database"}, "ground_state": {"method": "r²SCAN+rVV10", "program": "dft", "energy_above_hull_meV_per_atom": 89, "magnetic_order": "none"}, "notes_on_the_results": {"notes": ["The gradients are for atoms at rest. Vzz is the tensor's principal value of largest size. A coupling is the size of eQVzz/h, for the isotope's tabulated quadrupole moment Q (Stone, IAEA, INDC(NDS)-0833, 2021, and for Bi arXiv:2503.19488).", "By Löwdin's projections in the DFT code, Bi's p orbital along the axis of Vzz holds 1.09 electrons, and the two across it 1.21 each on average. These counts move charge from anions to cations, so they compare only between sites with like neighbours, and to about 0.03 electron. In our tests an imbalance of under 0.2 electron followed the gradient poorly.", "The gradient at Pt is what is left of large parts that cancel.", "At Sr and Pt, a coarser mesh of k-points may change the gradient by up to a quarter, or by 0.04 × 10²¹ V/m² where it is small."]}, "run_times": {"this_property": ["r²SCAN+rVV10 single point with electric field gradients (10 atoms, 1,568 k-points): 54 s on 16 vCPUs (Intel Xeon).", "r²SCAN+rVV10 single point with electric field gradients on a coarser k-mesh as a check (10 atoms, 726 k-points): 2.5 min on 4 vCPUs (Intel Xeon).", "r²SCAN+rVV10 single point (10 atoms, 405 k-points): 22 s on 16 vCPUs (AMD EPYC).", "Together these used 30 vCPU-minutes."]}}